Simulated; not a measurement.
{"formula": "Tl4OsO5", "space_group": "I4", "property": "effective masses", "method": {"name": "r²SCAN+rVV10 without spin–orbit coupling or phonons, as the bare bands' conductivity masses, averaged over each edge's carriers at 300 K", "program": "The DFT code and BoltzTraP2 26.3.1", "known_error": "We have no test on crystals of molecules, whose masses depend strongly on the functional, and whose real carriers often hop as small polarons."}, "notes": ["A carrier's mass is the harmonic mean over directions.", "The distance to the next band is the least at one k-point, among the states within 0.1 eV of the edge.", "Spin–orbit coupling on its heavy atoms can change the masses markedly.", "Coordinates of k are in the reciprocal axes of the conventional cell.", "The remaining notes are on the crystal's structure and ground state.", "Another structure of this formula may hold other molecules, as an isomer does, and then isn't a form of the same compound."], "caution": "Some of these results are doubtful; see the notes after them.", "structure": {"cell": {"a": 8.466, "c": 5.249}, "sites": [["Tl", "8c", 0.1267, 0.3398, 0], ["Os", "2a", 0, 0, 0.3823], ["O", "2a", 0, 0, 0.0578], ["O", "8c", 0.0895, 0.1947, 0.4906]], "relaxed_in": "r²SCAN+rVV10", "starting_structure": "a calculated one from the Alexandria database"}, "values": {"electron_mass_mₑ": 1.3, "electron_masses_by_direction_mₑ": {"in the ab plane": 1.1, "along c": 2.0}, "electron_density_of_states_mass_mₑ": 5.3, "effective_density_of_conduction_states_at_300_K_per_cm3": 3e+20, "conduction_bottom_at": "zone-boundary point k = (0.5, 0, 0.5)", "distance_to_the_next_conduction_band_eV": 0.18, "hole_mass_mₑ": 2.2, "hole_masses_by_direction_mₑ": {"in the ab plane": 1.8, "along c": 4.8}, "hole_density_of_states_mass_mₑ": 7.1, "effective_density_of_valence_states_at_300_K_per_cm3": 4.7e+20, "valence_top_at": "near k = (0.42, 0.17, 0)", "distance_to_the_next_valence_band_eV": 1.64}, "ground_state": {"method": "r²SCAN+rVV10", "program": "dft", "energy_above_hull_meV_per_atom": 75, "magnetic_order": "none"}, "notes_on_the_results": {"notes": ["HSE06 puts the valence top at Γ, so the holes' masses may differ from these.", "The gap of these bands, 0.51 eV, is well under HSE06's with spin–orbit coupling, 1.33, so their edges may be other states than the real ones, or have other shapes.", "The remaining notes are on the crystal's structure and ground state.", "The crystal lies 75 meV per atom above another structure of this formula, one from our own calculations in space group I4/m.", "In our tests on crystals of molecules, so narrow a gap in r²SCAN+rVV10 was typically 25 to 40% narrower than HSE06's."]}, "run_times": {"this_property": ["r²SCAN+rVV10 single point with band energies, 5 runs (10 atoms, 160 k-points): from 9 s (bands at 50 k-points) to 24 s (bands at 262 k-points) on 16 vCPUs (Intel Xeon), summing to 91 s.", "r²SCAN+rVV10 single point with band energies (10 atoms, 160 k-points, bands at 1 k-point): 12 s on 4 vCPUs (Intel Xeon).", "BoltzTraP2, band interpolation and Boltzmann transport (10 atoms, 3 bands, 546 irreducible k-points): 7 s on 4 vCPUs (Intel Xeon).", "Together these used 26 vCPU-minutes."]}}